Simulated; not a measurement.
{"fragment": "Rh(Me-amd)(CO)2", "formula": "RhC6H9N2O2", "abbreviations": {"Me-amd": "N,N'-dimethylacetamidinate, C4H9N2"}, "face": "RhAl(110)", "about": "Part of a network of reactions for the thermal atomic layer deposition of RhAl on itself. The slab was cut from the crystal at rev-vdW-DF2's lattice (a = 2.990 Å), and is 6.4 Å thick, with its lowest 50% of atoms held and Al and Rh outermost. In rev-vdW-DF2 it had the lowest surface energy of 8 endings of 5 low-index faces that aren't polar, each in its smallest cell, at chemical potentials midway between those of the film's equilibria with its two neighbouring solids. In rev-vdW-DF2's tests of this slab with Cl, CO and an adatom, a finer k-mesh than the energies' moved an energy of adsorption by up to 0.04 eV (2.3%), a wider cell (where the site was the same) by 0.009 eV (0.5%), and more held layers by 0.06 eV (3.7%), where the percentages are of those energies' mean size.", "method": "Plane-wave PAW DFT. rev-vdW-DF2 made the structures and vibrations, from starts that learned potentials proposed, and r²SCAN+rVV10, optB88-vdW and RPBE are single points on those structures. optB88-vdW is close kin to rev-vdW-DF2, so their agreement shows little, and RPBE has no dispersion, so it binds large fragments too weakly. A star marks what is adsorbed. Each fragment is alone in its cell on a clean face, where a film that grows is crowded and rough. Energies are electronic, with no zero-point energy unless they say so. The slab is Al56Rh56, with its lowest 56 atoms held, in a cell of 1.77 nm² by 25 Å, with a dipole correction. Its k-mesh is 2×2 shifted for structures and 2×2 shifted for energies, which are extrapolated from a Gaussian smearing of 0.2 eV. Each energy had a search for lower electronic states. rev-vdW-DF2's also tested for a magnet, and the other methods have spin only where it found one. Free molecules and solids were relaxed in rev-vdW-DF2 too, in cells and meshes of their own, and each method has one cutoff for them and the slab. Atoms count as bonded within 1.22 times the sum of their covalent radii plus 0.1 Å, and hollows of different stacking aren't told apart. Wavenumbers are with the slab held still, so by the reduced mass the stretch of a bond to one of its atoms is too low, by up to about half where that atom is much the lighter.", "search": "The learned potential PET-MAD relaxed 112 starts, which were made by bringing the free molecule down onto the face, and as that could put its centre on the slab, 72 more that were docked. It then tried 96 changes to the lowest. Another learned potential relaxed 144 more starts. DFT relaxed 4 of the proposed structures.", "known_errors": ["Against 9 binding energies of H, O and small molecules on Ru, Rh and Ir, derived from measurements, the mean absolute error was 0.33 eV (29% of the mean size) in rev-vdW-DF2, 0.49 (43%) in r²SCAN+rVV10, 0.33 (29%) in optB88-vdW and 0.29 (25%) in RPBE. In rev-vdW-DF2, all of them were too strong. RPBE's error is mostly that of NH₃ and two alkanes, which it binds too weakly or not at all. In rev-vdW-DF2, 7 differences between them of over 0.2 eV (0.61 on average) were 25% off, and 100% had the right sign. So rev-vdW-DF2 missed our pass mark (0.2 eV and 25%, with differences under 50% off and 85% right in sign). Trends between faces are barely tested. No measured case had a halogen, a precursor or a large ligand, or was on Mo or a compound.", "In all 26 whole reactions that were checked against tabulated enthalpies (of metal halides, carbonyls and RuO₄), all four methods put the way from the gaseous precursor to the film too far uphill, by a mean 1.6 to 1.9 eV a molecule (47% to 57% of the mean size). Their spread doesn't show this error, and how it's shared among the steps is unknown.", "A random 75 early fragments were searched again, about three times as hard and from another seed. In rev-vdW-DF2 that found a state over 0.1 eV lower (3% of a mean formation energy) in 6 of them, by at most 0.8 eV. The larger ones among them had had about 50 to 65 starts on PET-MAD, where later ones have 112."], "adsorption_energy_eV": {"reaction": "Rh(Me-amd)(CO)2(g) → Rh(Me-amd)(CO)2*", "rev-vdW-DF2": -3.02, "r²SCAN+rVV10": -3.42, "optB88-vdW": -3.05, "RPBE": -1.01, "range": "2.41 eV, 92% of their mean size (0.40 eV without RPBE)", "signs": "agree"}, "formation_energy_eV": {"reaction": "Rh(solid) + 6 CH4(g) + 2 NH3(g) + 2 H2O(g) → Rh(Me-amd)(CO)2* + 12.5 H2(g)", "rev-vdW-DF2": 6.13, "r²SCAN+rVV10": 6.96, "optB88-vdW": 5.8, "RPBE": 8.81, "range": "3.01 eV, 43% of their mean size (1.16 eV without RPBE)", "signs": "agree"}, "desorption": {"about": "Whole, by detailed balance with an ideal gas, assuming that every collision sticks with no barrier, on 15 sites a nm². It may react sooner. The adsorbate's atoms vibrate harmonically on a rigid slab, with imaginary modes and those under 50 cm⁻¹ raised to that, which understates the entropy of what is loosely bound.", "°C": [200, 300, 400], "rev-vdW-DF2_zero_point_change_on_adsorbing_eV": 0.0, "free_energy_of_adsorption_at_10_Pa_eV": {"rev-vdW-DF2": [-1.43, -1.1, -0.78], "r²SCAN+rVV10": [-1.82, -1.5, -1.17], "optB88-vdW": [-1.45, -1.13, -0.8], "RPBE": [0.59, 0.92, 1.24]}, "log10_rate_constant_per_s": {"rev-vdW-DF2": [-11.5, -6.0, -2.2], "r²SCAN+rVV10": [-15.7, -9.5, -5.1], "optB88-vdW": [-11.8, -6.2, -2.4], "RPBE": [10.0, 11.7, 12.9], "range": [25.7, 21.2, 18.0], "range_without_RPBE": [4.2, 3.5, 2.9]}}, "in_rev-vdW-DF2": {"bonded": "Rh to 2 Al and 2 Rh; N to 1 Al; N to 1 Rh; C to 1 Rh", "bonds_to_the_slab_Å": {"Rh1–Al(s)": [2.39, 2.7], "Rh1–Rh(s)": [2.8, 2.83], "N6–Al(s)": [2.02], "N12–Rh(s)": [2.17], "C19–Rh(s)": [1.98]}, "own_bonds_Å": {"C2–N6": 1.47, "N6–C7": 1.31, "C7–C8": 1.5, "Rh1–N12": 2.2, "C7–N12": 1.4, "N12–C13": 1.49, "Rh1–C17": 1.89, "C17–O18": 1.16, "Rh1–C19": 2.1, "C19–O20": 1.18}, "bader_charge_e": -1.16, "bader_charges_e": {"Rh1": -0.21, "C2": 0.3, "N6": -1.32, "C7": 0.98, "C8": 0.02, "N12": -0.98, "C13": 0.27, "C17": 0.95, "O18": -1.12, "C19": 0.82, "O20": -1.11}, "work_function_eV": {"clean": 5.02, "with_it": 4.34}, "d_band_centre_of_the_bonded_atoms_when_clean_eV": -1.62, "largest_move_of_a_slab_atom_Å": 0.23, "wavenumbers_cm-1": "40 48 62 72 89 97 102 124 137 168 183 195 210 215 227 250 270 322 341 359 376 390 392 407 440 485 541 569 634 804 935 981 1007 1074 1076 1078 1094 1123 1258 1347 1380 1384 1408 1410 1422 1426 1438 1447 1526 1808 1977 2881 2900 2941 2943 2966 2973 2998 3006 3068", "poses_and_their_eV_above_it_on_the_structures_mesh": [["Rh to 2 Al and 2 Rh; N to 1 Al; N to 1 Rh; C to 1 Rh", 0.0], ["Rh to 1 Al and 2 Rh; N to 1 Rh; N to 1 Al; C to 1 Rh", 0.01], ["Rh to 2 Al and 2 Rh; N to 1 Rh (×2); C to 1 Rh", 0.04], ["Rh to 1 Al and 2 Rh; C to 1 Rh (×2)", 0.23]], "structure_Å": "Rh1 0.00 0.00 1.83; C2 -0.69 5.00 2.97; H3 0.33 4.92 3.37; H4 -0.74 5.87 2.30; H5 -1.40 5.16 3.80; N6 -1.06 3.81 2.19; C7 -1.21 2.67 2.82; C8 -1.06 2.59 4.31; H9 -1.01 1.56 4.66; H10 -0.13 3.10 4.61; H11 -1.89 3.10 4.82; N12 -1.57 1.52 2.11; C13 -2.69 0.82 2.79; H14 -2.39 0.37 3.75; H15 -3.06 0.02 2.14; H16 -3.53 1.52 2.97; C17 1.27 0.47 3.16; O18 2.09 0.79 3.90; C19 0.70 -1.97 1.97; O20 0.74 -2.65 2.93; Al(s) 1.14 0.78 -0.12; Al(s) -1.51 -1.11 -0.11; Rh(s) 0.99 -1.92 0.01; Rh(s) -1.44 1.48 -0.05; Al(s) -1.44 4.11 0.23"}, "run_times": ["a search for a fragment's poses with the learned potential PET-MAD (132 atoms): 2,529 s on 16 vCPUs (Intel Xeon).", "relaxations with a learned potential, and not DFT (132 atoms): 76 s on one shared H100.", "rev-vdW-DF2 relaxation of a slab, 5 runs (112 to 132 atoms): 67 to 1,179 s each on 16 vCPUs (AMD EPYC, Intel Xeon).", "rev-vdW-DF2 single point on a slab, with a search for lower electronic states, 4 runs (112 to 132 atoms): 44 to 636 s each on 16 vCPUs (AMD EPYC, Intel Xeon).", "r²SCAN+rVV10 single point on a slab, with a search for lower electronic states, 2 runs (112 to 132 atoms): 183 to 207 s each on 16 vCPUs (AMD EPYC).", "optB88-vdW single point on a slab, with a search for lower electronic states, 2 runs (112 to 132 atoms): 58 to 70 s each on 16 vCPUs (AMD EPYC, Intel Xeon).", "RPBE single point on a slab, with a search for lower electronic states, 2 runs (112 to 132 atoms): 45 to 77 s each on 16 vCPUs (AMD EPYC, Intel Xeon).", "rev-vdW-DF2 force constants of an adsorbate by finite differences in the DFT code, 4 runs (132 atoms): 672 to 1,249 s each on 16 vCPUs (AMD EPYC, Intel Xeon)."]}